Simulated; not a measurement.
{"property": "core-level binding energies and their shifts (XPS)", "surface": "amorphous SiO₂ with 4.1 OH per nm²", "species": "Hf(OMe)4 (tetramethoxohafnium), adsorbed whole. Its Hf is bonded to 1 O of the surface; 1 of its O is bonded to 1 Si of the surface. It accepts 1 hydrogen bond.", "structure_from": "r²SCAN+rVV10 in our DFT code relaxed it, after a search with a learned potential. It's a structure in which the adsorbate stays whole, but not the lowest. In that functional it lies at -1.39 eV from the clean slab and the free adsorbate.", "series": ["Core levels after adsorption of compounds of Hf on amorphous SiO₂ with 4.1 OH per nm², changing the ligands", "Core levels after adsorption of Hf(OMe)4 on hydroxylated amorphous oxides, changing the oxide", "Core levels after adsorption of Hf(OMe)4 on the metals, nitrides and oxides that meet in selective deposition, changing the surface", "Core levels after adsorption of Hf(OMe)4 on amorphous SiO₂, changing how the surface is ended"], "slab": "The slab was cut from a glass that the learned potential PET-MAD-S 1.6 quenched from the melt, and that r²SCAN+rVV10 relaxed to zero stress. Its lower part is held, and the cut bonds there are capped with H or OH. That potential chose which silanols to condense, and annealed the top, and r²SCAN+rVV10 then chose among several forms. Here its cell has 64 O, 29 Si, 24 H, Hf and 4 C in all, on 1.45 nm², which makes 0.69 of the added species per nm². This is one patch of 1.5 nm² of one glass, whose sites differ from each other and from other patches'. It has strained small rings, and hollows about 5 Å deep. The clean face is metastable, as a rearranged form of a slab of 101 atoms lies about 1.6 eV lower in r²SCAN+rVV10.", "definition": "A binding energy is the energy that takes one electron out of that atom's core shell, with the other electrons relaxed and the nuclei held, as in the main line of an X-ray photoelectron spectrum (XPS). It counts from the clean face's vacuum level, with the substrate's own lines held where they are on the clean face, as spectra are aligned in practice. A measured spectrum counts from the sample's Fermi level, and so lies several eV lower, so it's the distances between the lines here, the substrate's included, that compare with one. A shift is this line less the other, so that a positive one is a higher binding energy. Its initial-state part is the change in the depth of the shell's Kohn–Sham level without a hole, and its final-state part is the rest, which is negative where the hole is better screened. Satellites, multiplets and vibrations are left out.", "method": "Plane-wave PAW DFT in VASP 6.6.1, in r²SCAN, HSE06 and PBEsol, all on that one structure, with a cutoff of 450 eV, real-space projectors, Gaussian smearing of 0.05 eV, the Γ point, and the Coulomb kernel cut off across the vacuum. The PAW files are O, Si_GW, H, Hf_sv_GW and C. Each energy is the difference of two self-consistent total energies, with and without the hole (ΔSCF). The hole is spherical and has no spin, and the rest of the core is frozen. The runs have no spin. The electron leaves the slab. Our own classical correction turns the thin slab, with a hole in every cell, into a thick solid with one hole. It treats the hole as a charge in a layered dielectric (after Komsa and Pasquarello, Phys. Rev. Lett. 110, 095505, 2013), whose permittivity is the slab's own answer to a field in r²SCAN. With a hole the bands' fillings are held, with few or no empty bands, so VASP's warnings of too few bands and of their order are expected. The energy is minimised until a step gains under 3 meV, or for at most 16 steps (twice, if those still gain over 30), in PBEsol from the ground state's orbitals, and then in each other functional from the last one's. That aims at the state which grows out of the ground state, though where the hole pulls an empty level down, electrons can drift into it. Charges are Bader's, from critic2, and count the hole's own. They're only a rough guide to a shift, since a hole makes its atom's basin swell, and the border between two atoms of one element moves easily. So a species' gain of Bader electrons overstates what the hole draws from the slab, most of all where its atom is bonded to the surface. A bond here is a distance within about 0.4 Å of the sum of two covalent radii.", "scale": "The calculation gives only differences, so each functional is made to match one measured line of each element, which no shift depends on: Hf 4f7/2 at 14.2 eV from the Fermi level in hafnium (as given by the X-Ray Data Booklet), with HSE06 made to match r²SCAN on HfCl4 gas instead; O 1s at 539.9 eV in H2O gas (as given by Ozaki et al., 2016); C 1s at 290.84 eV in CH4 gas (as given by Wang and Chong, 2025); Si 2p3/2 at 107.1 eV in SiH4 gas (our estimate from the 107.3 eV that Ozaki et al., 2016 give for Si 2p, which we take for the doublet's centre). ", "known_errors": "Our lab check was on OH, water and small molecules on oxides, half of them on TiO₂. r²SCAN missed 14 measured shifts between two lines of one element in one sample by 0.30 eV on average, or 11% of their mean size (HSE06 by 0.31 eV and PBEsol by 0.29 eV), and by 1.1 at most, and had the right sign in 14 of the 14 of 0.2 eV or more. It missed 4 distances between lines of unlike elements by 0.34 eV on average, or 0.16% (HSE06 by 0.26 eV and PBEsol by 0.53 eV), and by 0.5 at most. That met our own marks. It had no case like this one, with such a species on this sort of substrate, so these values' errors may be larger. A transition metal's own line in a compound is less sure: r²SCAN missed 6 measured shifts of Ti, Cr, Fe and Co between gases by 0.45 eV on average, or 18% (HSE06 by 0.30 eV). The scale of Hf is set in a metallic crystal, and carries over to other materials less well. On such scales r²SCAN's binding energies of gases were off from measurements by -0.1 to +0.1 eV for Sn, -1.2 to -0.3 eV for Ti, -1.1 to -0.3 eV for Cr, +0.3 to +0.4 eV for Fe and +0.2 to +0.9 eV for Co (at most 0.3%), and no other element was tested. A distance between such a line and another element's has that error too, and shifts between like compounds should be surer. On the molecules by which we chose the PAW files, r²SCAN's shifts differed on average from those of all-electron PySCF, whose whole core relaxes, by 0.04 eV for Hf (2%; 3 molecules; 0.25 eV in the final-state part alone), 0.03 eV for O (2%; 8 molecules; 0.05 eV in the final-state part alone), 0.05 eV for C (1%; 10 molecules; 0.03 eV in the final-state part alone) and 0.18 eV for Si (7%; 6 molecules; 0.11 eV in the final-state part alone). In tests on a few insulators and semiconductors, a line moved by 0.03 eV on average and 0.16 at most with the holes twice as far apart, at the same coverage (21 holes, in PBEsol); by 0.03 eV on average and 0.10 at most with a thicker slab (9 holes, in PBEsol); by 0.01 eV on average and 0.08 at most with a finer k-mesh (15 holes, in PBEsol); by 0.03 eV on average and 0.13 at most with a cutoff of 600 eV and exact projectors (9 holes, in r²SCAN). Between our thin slabs of one compound, the distance of the substrate's own lines from each other varies by up to about 0.4 eV (0.7 in SrTiO₃). No shift of a surface species from a free molecule was checked against measurements, and such a one also has the error of the face's vacuum level. The lines are for this coverage, and include the field of the species in the other cells. In three PBEsol tests outside metals, a quarter of the coverage moved a line by 0.14 to 0.37 eV, or 14 to 27% of the species' change to the vacuum level. A line also depends on its structure: bonds 0.02 Å shorter moved one molecule's Hf 4f by 0.22 eV.", "substrate": {"about": "Its own lines are of a hole on one atom near the clean slab's middle, which is only 5 Å under its outermost atoms, moved by their initial-state shifts to the mean of that element's atoms there.", "binding_energy_eV": {"Si 2p3/2": {"r²SCAN": 108.86, "HSE06": 108.91, "PBEsol": 108.59}, "O 1s": {"r²SCAN": 538.2, "HSE06": 538.17, "PBEsol": 538.16}}, "standard_deviation_of_those_atoms'_levels_in_r²SCAN_eV": {"Si": 0.18, "O": 0.16}, "electronic_permittivity_in_the_slab's_middle_in_r²SCAN": 2.3, "change_of_the_vacuum_level_from_the_clean_face's_in_r²SCAN_eV": -0.39}, "lines": [{"line": "Hf 4f7/2", "atom": "Hf1", "which_is": "Hf in Hf(OMe)4, bonded to 4 O, and to O of the surface", "atoms_like_it_with_itself": 1, "bond_lengths_ang": {"O": [1.89, 1.9, 1.96, 2.1], "surface O": [2.35]}, "height_over_the_clean_face's_outermost_heavy_atom_ang": -0.6, "binding_energy_eV": {"r²SCAN": 21.99, "HSE06": 22.02, "PBEsol": 21.61}, "shifts": [{"from": "free Hf(OMe)4's Hf bonded to 4 O", "eV": {"r²SCAN": 0.46, "HSE06": 0.48, "PBEsol": 0.41}, "initial-state_part_in_r²SCAN_eV": 1.24, "final-state_part_in_r²SCAN_eV": -0.78}], "in_r²SCAN": {"bader_charge_without_and_with_the_hole_e": [2.57, 2.71], "species'_gain_of_bader_electrons_with_the_hole": 0.14, "correction_for_the_hole's_images_already_included_eV": 2.28}}, {"line": "O 1s", "atom": "O2", "which_is": "O in Hf(OMe)4, bonded to C and Hf, and to Si of the surface", "atoms_like_it_with_itself": 1, "bond_lengths_ang": {"C": [1.43], "Hf": [2.1], "surface Si": [1.88]}, "height_over_the_clean_face's_outermost_heavy_atom_ang": -0.1, "binding_energy_eV": {"r²SCAN": 538.02, "HSE06": 538.04, "PBEsol": 538.09}, "shifts": [{"from": "the substrate's own line", "eV": {"r²SCAN": -0.19, "HSE06": -0.13, "PBEsol": -0.07}, "initial-state_part_in_r²SCAN_eV": 0.18, "final-state_part_in_r²SCAN_eV": -0.37}, {"from": "free Hf(OMe)4's O bonded to C and Hf", "eV": {"r²SCAN": 1.13, "HSE06": 1.17, "PBEsol": 1.09}, "initial-state_part_in_r²SCAN_eV": 1.78, "final-state_part_in_r²SCAN_eV": -0.65}], "in_r²SCAN": {"bader_charge_without_and_with_the_hole_e": [-1.32, -0.77], "species'_gain_of_bader_electrons_with_the_hole": 0.14, "correction_for_the_hole's_images_already_included_eV": 2.31}}, {"line": "C 1s", "atom": "C3", "which_is": "C in Hf(OMe)4, bonded to 3 H and O", "atoms_like_it_with_itself": 4, "bond_lengths_ang": {"H": [1.09, 1.09, 1.09], "O": [1.41]}, "height_over_the_clean_face's_outermost_heavy_atom_ang": 1.7, "binding_energy_eV": {"r²SCAN": 291.67, "HSE06": 291.7, "PBEsol": 291.6}, "shifts": [{"from": "free Hf(OMe)4's C bonded to 3 H and O", "eV": {"r²SCAN": -0.31, "HSE06": -0.31, "PBEsol": -0.34}, "initial-state_part_in_r²SCAN_eV": 0.35, "final-state_part_in_r²SCAN_eV": -0.66}], "in_r²SCAN": {"bader_charge_without_and_with_the_hole_e": [0.46, -0.55], "species'_gain_of_bader_electrons_with_the_hole": 0.07, "range_of_the_like_atoms'_initial-state_shifts_from_this_one_eV": [0.0, 0.55], "correction_for_the_hole's_images_already_included_eV": 2.5}}, {"line": "O 1s", "atom": "O4", "which_is": "O in Hf(OMe)4, bonded to C and Hf", "atoms_like_it_with_itself": 3, "bond_lengths_ang": {"C": [1.4], "Hf": [1.89]}, "height_over_the_clean_face's_outermost_heavy_atom_ang": -1.9, "binding_energy_eV": {"r²SCAN": 536.79, "HSE06": 536.74, "PBEsol": 536.86}, "shifts": [{"from": "the substrate's own line", "eV": {"r²SCAN": -1.42, "HSE06": -1.43, "PBEsol": -1.3}, "initial-state_part_in_r²SCAN_eV": -0.74, "final-state_part_in_r²SCAN_eV": -0.68}, {"from": "free Hf(OMe)4's O bonded to C and Hf", "eV": {"r²SCAN": -0.1, "HSE06": -0.13, "PBEsol": -0.15}, "initial-state_part_in_r²SCAN_eV": 0.87, "final-state_part_in_r²SCAN_eV": -0.97}], "in_r²SCAN": {"bader_charge_without_and_with_the_hole_e": [-1.22, -0.7], "species'_gain_of_bader_electrons_with_the_hole": 0.09, "range_of_the_like_atoms'_initial-state_shifts_from_this_one_eV": [-0.1, 0.29], "correction_for_the_hole's_images_already_included_eV": 2.19}}, {"line": "Si 2p3/2", "atom": "Si5", "which_is": "surface Si bonded to 4 O, and to O of the species", "atoms_like_it_with_itself": 1, "bond_lengths_ang": {"O": [1.65, 1.65, 1.73, 1.73], "species O": [1.88]}, "height_over_the_clean_face's_outermost_heavy_atom_ang": -1.5, "binding_energy_eV": {"r²SCAN": 109.06, "HSE06": 109.12, "PBEsol": 108.77}, "shifts": [{"from": "the substrate's own line", "eV": {"r²SCAN": 0.2, "HSE06": 0.21, "PBEsol": 0.18}, "initial-state_part_in_r²SCAN_eV": 0.36, "final-state_part_in_r²SCAN_eV": -0.16}], "in_r²SCAN": {"bader_charge_without_and_with_the_hole_e": [3.23, 3.4], "correction_for_the_hole's_images_already_included_eV": 2.19}}, {"line": "O 1s", "atom": "O6", "which_is": "surface O bonded to 2 Si, and to Hf of the species", "atoms_like_it_with_itself": 1, "bond_lengths_ang": {"Si": [1.66, 1.73], "species Hf": [2.35]}, "height_over_the_clean_face's_outermost_heavy_atom_ang": -2.3, "binding_energy_eV": {"r²SCAN": 538.3, "HSE06": 538.32, "PBEsol": 538.26}, "shifts": [{"from": "the substrate's own line", "eV": {"r²SCAN": 0.1, "HSE06": 0.15, "PBEsol": 0.1}, "initial-state_part_in_r²SCAN_eV": 0.44, "final-state_part_in_r²SCAN_eV": -0.34}], "in_r²SCAN": {"bader_charge_without_and_with_the_hole_e": [-1.6, -0.93], "correction_for_the_hole's_images_already_included_eV": 2.16}}], "agreement_of_the_functionals": {"shifts_whose_sign_they_agree_on": 6, "shifts_whose_sign_they_disagree_on": 0, "other_shifts_within_0.1_eV_of_zero_in_one_or_more": 2, "their_mean_span": "0.07 eV, or 14% of the shifts' mean size"}, "clean_face's_top_atoms'_binding_energies_in_r²SCAN_eV": ["O bonded to H and Si, 0.0 Å deep: 537.80", "O bonded to H and Si, 0.4 Å deep: 538.92", "Si bonded to 4 O, 1.7 Å deep: 108.88", "O bonded to 2 Si, 2.8 Å deep: 538.15"], "structure": {"about": "In Å, with z along the outward normal. The atoms with lines are numbered, and the rest of the species and the slab's nearest atoms follow.", "cell_ang": [[12.048, 0.0, 0.0], [-0.184, 12.041, 0.0], [0.0, 0.0, 23.0]], "atoms": ["Hf1 0.00 0.00 0.00", "O2 -0.72 1.92 0.46", "C3 2.23 -0.49 2.29", "O4 1.04 -0.80 -1.36", "Si5 -1.80 2.54 -0.95", "O6 -1.14 1.15 -1.71", "C -0.61 2.65 1.68", "H -1.61 2.82 2.09", "H -0.03 2.06 2.39", "H -0.12 3.60 1.49", "C -1.60 -2.63 -0.02", "O -1.52 -1.23 0.22", "H -0.73 -2.98 -0.59", "H -1.64 -3.16 0.94", "H -2.51 -2.86 -0.58", "O 1.07 -0.18 1.56", "H 2.57 -1.50 2.05", "H 2.02 -0.44 3.36", "H 3.03 0.21 2.05", "C 1.61 -1.47 -2.45", "H 2.65 -1.18 -2.57", "H 1.56 -2.55 -2.28", "H 1.07 -1.23 -3.36", "O -0.93 3.93 -0.87", "O -3.12 1.97 -0.13", "Si -2.00 0.28 -2.83", "O -2.78 3.20 -2.21", "H -3.23 -0.84 0.38", "O 1.30 -2.13 -5.64", "O 1.05 1.18 -4.00", "O 4.79 0.14 -2.46", "O 4.12 -3.20 -2.03", "O -3.52 0.37 -2.27", "O -1.67 1.03 -4.23", "O -1.52 -1.27 -3.00", "O -3.79 -5.05 0.12", "H 4.59 -2.28 0.45", "O -4.12 -0.48 0.18", "O 3.85 1.40 -0.25", "O -4.36 -4.15 -2.22", "Si -4.08 0.83 -0.78", "O 4.43 -3.23 0.60", "O 1.52 4.76 -0.67", "Si 0.31 4.52 -1.71", "O -1.22 -3.96 -3.39", "O 3.43 -3.24 -4.75", "Si 4.53 -3.47 -3.57"]}, "run_times": ["the ground state of a slab in VASP, in PBEsol and then r²SCAN and then HSE06, with its answer to a field (122 atoms): 1,316 s on 16 vCPUs (AMD EPYC).", "a core hole of a slab in VASP, in PBEsol and then r²SCAN and then HSE06, 6 runs (122 atoms): 729 to 1,027 s each on 16 vCPUs (AMD EPYC)."]}